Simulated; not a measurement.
{"formula": "CaPdZnGa", "space_group": "R3m", "property": "Bader charges", "method": {"name": "r²SCAN, with Bader's analysis of the density", "program": "our DFT code", "known_error": "In our tests on over 100 crystals, our DFT code's and VASP's mean charges of an element differed by 0.01 e in the median, and by about 0.3 e at most, in perchlorates, where our DFT code's match a calculation with all the electrons."}, "notes": ["A Bader charge is not an oxidation state: in a salt it's usually smaller, and in an alloy it also counts how the atoms share the space.", "Our own script averages the atoms' charges, and gives any maximum of the density on a bond between two like atoms of a non-metal or metalloid to those atoms.", "Electrons between the atoms, as in an electride, count as an atom's unless the density has a maximum there."], "values": {"mean_charges_e": {"Ca": 1.42, "Pd": -1.13, "Zn": -0.2, "Ga": -0.08}, "mean_basin_volumes_Å3": {"Ca": 15.2, "Pd": 25.5, "Zn": 21.4, "Ga": 20.7}}, "structure": {"cell": {"a": 4.354, "c": 15.138}, "sites": [["Ca", "3a", 0, 0, 0], ["Pd", "3a", 0, 0, 0.1919], ["Zn", "3a", 0, 0, 0.8025], ["Ga", "3a", 0, 0, 0.5317]], "relaxed_in": "r²SCAN", "starting_structure": "a calculated one from the Alexandria database"}, "ground_state": {"method": "r²SCAN", "program": "our DFT code", "energy_above_hull_meV_per_atom": 77, "magnetic_order": "none"}, "run_times": {"this_property": ["Our DFT code, r²SCAN single point with Bader charges (4 atoms, 2,700 k-points): 32 s on 4 vCPUs (AMD EPYC)."]}}